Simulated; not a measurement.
{"formula": "BeAlSiO4(OH)", "space_group": "P2_1/c", "property": "the electronic and static permittivities, Born charges and optical vibrations at Γ", "method": {"name": "the dielectric response, starting from the crystal as relaxed in PBE", "program": "our DFT code", "run_in": "PBE", "as_run": ["Our DFT code calculated the response to a field and the vibrations at Γ by perturbation theory in PBE, for the relaxed crystal."], "by_quantity": ["birefringence: PBE, of the electrons alone, at long wavelengths; in size", "refractive index: PBE, of the electrons alone, at long wavelengths"], "in_general": "Perturbation theory gives the electronic permittivity and, except in most magnets, the Born charges. Where it can't take the ground state's functional, another stands in. Harmonic vibrations give the ions' part. Against measurements, r²SCAN's electronic permittivity was typically 5% off (HSE06's 2%), at worst 31% high or 66% low, and the top frequency 3%. Across 120 crystals, r²SCAN's static permittivity was typically 4% off below 20, and 21% above. Our DFT code gives the electrons' response and force constants. A repeat uses VASP. Our own scripts take slopes where runs give only forces or Berry phases, impose symmetry and sum rules, find the modes, and apply Gonze and Lee's formulas."}, "notes": ["Our DFT code calculated the response to a field and the vibrations at Γ by perturbation theory in PBE, for the relaxed crystal."], "values": {"electronic_permittivity": 2.88, "static_permittivity": 7.0, "refractive_index": 1.696, "birefringence": 0.019, "lowest_optical_vibration_at_Γ_in_cm⁻¹": 89, "highest_vibration_at_Γ_without_the_longitudinal_shift_in_cm⁻¹": 3629, "highest_vibration_at_Γ_with_the_longitudinal_shift_in_cm⁻¹": 3629}, "structure": {"cell": {"a": 4.679, "b": 14.487, "c": 4.827, "beta": 100.37}, "sites": [["Be", "4e", 0.0438, 0.1989, 0.3261], ["Al", "4e", 0.4575, 0.5553, 0.2491], ["H", "4e", 0.5126, 0.2038, 0.4757], ["Si", "4e", 0.0367, 0.6005, 0.6769], ["O", "4e", 0.0249, 0.7001, 0.8435], ["O", "4e", 0.1521, 0.6237, 0.3796], ["O", "4e", 0.2645, 0.533, 0.8819], ["O", "4e", 0.2876, 0.0526, 0.8998], ["O", "4e", 0.3779, 0.1679, 0.3401]], "relaxed_in": "PBE", "starting_structure": "a measured one from the Crystallography Open Database"}, "notes_on_the_results": {"notes": ["Electronic permittivity ε∞, with the ions held: 2.86 along b, and from 2.85 to 2.92 in the plane of a and c, with a mean of 2.88. Well below the gap and above the vibrations, the mean gives a refractive index of 1.696, and the birefringence is 0.019.", "Born charges in e, as means over directions, with their range over an element's sites: Be +1.89, Al +3.07, H +0.48, Si +3.19, O −1.84 to −1.41.", "Static permittivity, with the ions free and the cell held: 6.93 along b, and from 6.28 to 7.68 in the plane of a and c, with a mean of 6.96. Of the 4.09 that the ions add to the mean, 0.81 comes from the vibration at 370 cm⁻¹ (kinetic energy 62% O and 35% Al) and 0.33 from that at 418 cm⁻¹ (80% O). The polar vibrations' mean frequency, weighted by what each adds and taken over inverse squares, is 477 cm⁻¹. That leaves out those under 296 cm⁻¹, which together add only 0.04.", "Optical vibrations at Γ, without the longitudinal shift, run from 89 to 3629 cm⁻¹, and number 105. The lowest one's kinetic energy is 55% O, 22% Al and 20% Si, and the highest one's 94% H. With the field that a long polar wave brings, the highest frequency in any direction is 3629 cm⁻¹."]}, "run_times": {"this_calculation": ["Our DFT code, PBE DFPT Γ-point phonons, permittivity and Born charges with their ground state (36 atoms, 30 k-points): 3.1 min on 16 vCPUs (AMD EPYC)."]}}